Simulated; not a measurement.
{"series": "(CH3)3CN* → CH3C(CH2)(CH3)N* + H* on tetragonal MoSi₂(112)", "what_changes": "the layer that covers the face", "about": "These values are gathered from the members' own records, and the series may have further members that aren't given here. A pair of members is compared in the methods that have both. The methods disagree on it if two put it in opposite orders, each by more than any stated margin, and it's otherwise too close to tell if one is within that margin. Signs are counted likewise. A percentage is null where the mean size is within the margin. Agreement between methods doesn't show that they're right.", "quantities": [{"quantity": "the top above the reactants, in eV", "methods_and_checks": ["Plane-wave PAW DFT. rev-vdW-DF2 made the structures and vibrations, from starts that learned potentials proposed, and r²SCAN+rVV10, optB88-vdW and RPBE are single points on those structures. optB88-vdW is close kin to rev-vdW-DF2, so their agreement shows little. RPBE has no dispersion, so it binds large fragments too weakly, to the slab and to each other. A star marks what is adsorbed. Energies are electronic, with no zero-point energy unless they say so. PET-MAD ran with D3 dispersion. A covered cell keeps its whole layer, and no barrier to getting through that is counted. Against 15 barriers of small molecules on Ru, Rh, Ir and NiAl, derived from measurements (three are those of functionals that match molecular beams, one of them RPBE), the mean absolute error was 0.41 eV (46% of the mean size) in rev-vdW-DF2, 0.50 (55%) in r²SCAN+rVV10, 0.35 (39%) in optB88-vdW and 0.16 (18%) in RPBE. On average rev-vdW-DF2 put the 7 from the gas 0.56 eV (77%) too low, the 5 splittings on the surface 0.29 eV (31%) too low and the 3 recombinations 0.28 eV (22%) too high. In rev-vdW-DF2, 29 differences between them of over 0.2 eV (0.87 on average) were 58% off, and 86% had the right sign. So rev-vdW-DF2 missed our pass mark (0.2 eV and 25%, with differences under 50% off and 85% right in sign). RPBE met it. Trends between faces are barely tested. No measured case had a halogen, a precursor or a large ligand, or was on Mo or a silicide. That check is of clean faces. Among spectators only two values were checked, water's binding among O on Ru and CO's barrier to burning among O on Rh (with 0.44 of a layer, against the measured 0.5), and the mean absolute error was 0.18 eV (20% of the mean size) in rev-vdW-DF2, 0.33 (37%) in r²SCAN+rVV10, 0.18 (21%) in optB88-vdW and 0.27 (30%) in RPBE. These are too few for a pass."], "members": [{"member": "none", "rev-vdW-DF2": 1.81, "r²SCAN+rVV10": 1.79, "optB88-vdW": 1.91, "RPBE": 1.85}, {"member": "N*, 9 in the cell, or 7.3 a nm²", "note": "Its own record lists doubts. ", "rev-vdW-DF2": 1.76, "r²SCAN+rVV10": 1.77, "optB88-vdW": 1.82, "RPBE": 1.87}, {"member": "Si*, 21 in the cell, or 16.9 a nm²", "note": "Its own record lists doubts.", "rev-vdW-DF2": 2.04, "r²SCAN+rVV10": 2.16, "optB88-vdW": 1.98, "RPBE": 2.33}], "agreement": {"margin": 0.05, "all methods but RPBE": {"on_each_member's_sign": {"agree": 3, "disagree": 0}, "on_each_pair's_order": {"agree": 2, "disagree": 0, "too_close_to_tell": 1}}, "all methods": {"on_each_member's_sign": {"agree": 3, "disagree": 0}, "on_each_pair's_order": {"agree": 2, "disagree": 0, "too_close_to_tell": 1}}, "r²SCAN+rVV10 against rev-vdW-DF2": {"on_each_member's_sign": {"agree": 3, "disagree": 0}, "on_each_pair's_order": {"agree": 2, "disagree": 0, "too_close_to_tell": 1}, "mean_difference": 0.0367, "mean_absolute_difference_as_percent_of_the_mean_size": 2.7, "mean_absolute_difference_in_changes_between_members_as_percent_of_their_mean_size": 50.0}, "optB88-vdW against rev-vdW-DF2": {"on_each_member's_sign": {"agree": 3, "disagree": 0}, "on_each_pair's_order": {"agree": 2, "disagree": 0, "too_close_to_tell": 1}, "mean_difference": 0.0333, "mean_absolute_difference_as_percent_of_the_mean_size": 3.9, "mean_absolute_difference_in_changes_between_members_as_percent_of_their_mean_size": 57.1}, "RPBE against rev-vdW-DF2": {"on_each_member's_sign": {"agree": 3, "disagree": 0}, "on_each_pair's_order": {"agree": 2, "disagree": 0, "too_close_to_tell": 1}, "mean_difference": 0.147, "mean_absolute_difference_as_percent_of_the_mean_size": 7.8, "mean_absolute_difference_in_changes_between_members_as_percent_of_their_mean_size": 89.3}}}]}